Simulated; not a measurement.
{"formula": "Sr2YMoO6", "space_group": "C2/m", "property": "magnetic ordering temperature, exchange couplings and magnons", "method": {"name": "r²SCAN+U (U = 2.7 eV on Mo) fit to collinear orders' energies, with a classical Monte Carlo", "program": "The DFT code and UppASD 6.0.2", "known_error": "On oxides and fluorides with a U it was mostly too low, and came within a quarter of the measured ordering temperature for 7 of 9 in our first test but only 1 of 11 in a second, where it gave 0.1 to 2 times the measured one, and it was far too high for a ferromagnetic iodide."}, "notes": ["The couplings are from the energies of collinear orders, with the relaxed crystal held. 18 runs were made, in cells of up to 40 atoms. The k-meshes have 16 to 36 points.", "The magnons are from linear spin-wave theory without anisotropy.", "The Curie–Weiss temperature is much rougher than an ordering temperature, and can have the wrong sign where couplings compete.", "A coupling's neighbours are the number of such pairs that an atom of its first site has, on average.", "With the same couplings, quantum spins S would have mean-field and Curie–Weiss temperatures (S + 1)/S times as large as these classical ones.", "With a U the couplings and magnons may still be too strong. Classical spins order too low, which can hide that in the temperature.", "The remaining notes are on the crystal's structure and ground state.", "The gap in r²SCAN+U may be too narrow, but a U on Mo or W can also open a gap in a crystal that is really a metal.", "r²SCAN+U can choose the wrong magnetic order, or give one to a crystal that really has none.", "A U can give moments to a compound with one d electron that really has none, as it does the metal SrVO₃, and VO₂, whose ions really pair."], "caution": "Some of these results are doubtful; see the notes after them.", "structure": {"cell": {"a": 9.956, "b": 5.865, "c": 5.883, "beta": 125.62}, "sites": [["Sr", "4i", 0.2477, 0, 0.7316], ["Y", "2a", 0, 0, 0], ["Mo", "2d", 0, 0.5, 0.5], ["O", "4i", 0.2726, 0, 0.1864], ["O", "8j", 0.049, 0.2604, 0.3128]], "relaxed_in": "r²SCAN+U (U = 2.7 eV on Mo)", "starting_structure": "a calculated one, made by putting other elements into a structure from the Materials Project or the Crystallography Open Database and relaxing it with the learned potential PET-OMat"}, "values": {"neel_temperature_K": 19, "mean_field_temperature_K": 43, "curie_weiss_temperature_K": -41, "model_keeps_the_order": true, "magnon_bandwidth_meV": 23, "fastest_magnon_speed_km_per_s": 16, "slowest_magnon_speed_km_per_s": 1.4, "mean_spins_with_what_they_induce_μB": {"Mo": 1.0}, "chief_couplings": [{"pair": "Mo–Mo", "distance_Å": 5.78, "neighbours": 4, "spins": "half opposed", "J_meV": 0.2}, {"pair": "Mo–Mo", "distance_Å": 5.82, "neighbours": 4, "spins": "half opposed", "J_meV": 0.06}, {"pair": "Mo–Mo", "distance_Å": 5.86, "neighbours": 2, "spins": "opposed", "J_meV": -3.79}, {"pair": "Mo–Mo", "distance_Å": 5.88, "neighbours": 2, "spins": "opposed", "J_meV": -1.94}, {"pair": "Mo–Mo", "distance_Å": 8.09, "neighbours": 2, "spins": "parallel", "J_meV": 0.02}, {"pair": "Mo–Mo", "distance_Å": 8.31, "neighbours": 4, "spins": "parallel", "J_meV": -0.08}]}, "ground_state": {"method": "r²SCAN+U", "program": "dft", "energy_above_hull_meV_per_atom": 0, "magnetic_order": "antiferromagnetic"}, "notes_on_the_results": {"notes": ["They are fitted to E = −Σ J e·e over pairs of unit vectors, so a positive J favours parallel spins. There are 6 couplings, out to 8.3 Å, which take in those of longer bonds. The fit misses the energies by 0.02 meV per spin, where those energies span 12 meV per spin.", "All of one atom's couplings add up to: Mo +11.2 meV. In such a sum each counts as positive where it favours this order. In the model, parallel spins lie 11 meV per spin above this order, with the structure held.", "In the model this order is stable against every small turn, so no spiral, canting or other order lies lower.", "In one direction its order has next to no stiffness, since its layers or chains are hardly coupled or since couplings cancel, and a lone layer or chain of such spins never quite orders. So the Monte Carlo's figure is only an estimate: the temperature at which the order spreads across the finite sample that was simulated, or across one of its layers. Whether and where the real crystal orders would depend on its anisotropy and on quantum fluctuations, which are left out."]}, "run_times": {"this_property": ["r²SCAN+U single point, 12 runs (spin-polarised): from 9 s (20 atoms, 36 k-points) to 21 s (40 atoms, 16 k-points) on 16 vCPUs (AMD EPYC), summing to 3.1 min.", "r²SCAN+U single point, 6 runs (20 atoms, spin-polarised): from 26 s to 30 s (both of those: 32 k-points) on 4 vCPUs (AMD EPYC), summing to 2.7 min.", "UppASD, classical Heisenberg Monte Carlo temperature scan with the model's ground state and spin waves (2 spins and 18 couplings per cell, supercells of some thousands of spins): 25 s on 16 vCPUs (AMD EPYC).", "Together these used 67 vCPU-minutes."]}}